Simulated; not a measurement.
{"formula": "Ti8V2Co", "space_group": "C2/m", "property": "orbital make-up of the electronic states", "method": {"name": "r²SCAN, with Löwdin's projections of the states", "program": "our DFT code", "known_error": "In our tests on 61 crystals, our DFT code and VASP agreed within 0.05 eV on a centre and 1 point on a share nine times in ten, but another choice of orbitals often changes a share by 10 to 60% of itself, and typically moves a centre by 0.1 eV, or by 0.3 for an early metal's d and 0.7 for a metal's p."}, "notes": ["Our DFT code projects the states on free atoms' orbitals, made orthogonal by Löwdin's method, and our own script averages over energy, so counts and shares are approximate.", "A shell's centre is the mean energy of the middle 80% of its filled states, over all its element's atoms, and its marks are the means around their 10% and 90% points. Its count includes its share of the bonds, so a formally empty shell has one too.", "Energies are from the Fermi level, and states are counted down to −12 eV, or −17 for Ti 3d and V 3d. A shell may have gaps between its marks, so its centre is a mean and needn't be a level. Weight in a distant band can pull a mark far out, and the centre too.", "Densities of states are of both spins, and are converged to about 5%, except beside narrow peaks and in dips. Those at the Fermi level are averaged over about 0.1 eV, so beside a steep edge they take in its tail.", "The rest of the states lies in shells that aren't named, such as most elements' outer s, or in no orbital, as between the atoms. Most metals' empty p shells aren't projected on, so their neighbours' counts and shares take in part of that weight.", "The remaining notes are on the crystal's structure and ground state.", "r²SCAN puts the magnetic metals Cr, Fe and Co too low in energy beside many of their compounds, so one that has been made can seem unstable, most of all where that element is among its competing phases.", "r²SCAN can give a metal moments that are too large, or that the real one lacks, and can choose the wrong order."], "structure": {"cell": {"a": 14.872, "b": 4.46, "c": 5.291, "beta": 90.96}, "sites": [["Ti", "4i", 0.0837, 0, 0.4142], ["Ti", "4i", 0.1705, 0, 0.9021], ["Ti", "4i", 0.3526, 0, 0.7906], ["Ti", "4i", 0.4549, 0, 0.2663], ["V", "4i", 0.2694, 0, 0.3498], ["Co", "2a", 0, 0, 0]], "relaxed_in": "r²SCAN", "starting_structure": "a calculated one from the Alexandria database"}, "values": {"filled_shells": {"Ti 3d": {"electrons_per_atom": 3.0, "centre_eV": -1.4, "lower_mark_eV": -2.9, "upper_mark_eV": -0.3}, "V 3d": {"electrons_per_atom": 3.9, "centre_eV": -1.38, "lower_mark_eV": -2.4, "upper_mark_eV": -0.4}, "Co 3d": {"electrons_per_atom": 7.8, "centre_eV": -2.34, "lower_mark_eV": -3.2, "upper_mark_eV": -1.3}}, "states_at_the_fermi_level_per_eV_per_atom": 0.79, "mean_states_per_eV_per_atom_in_ranges_from_the_fermi_level": {"−1.5 to 0 eV": 1.31, "−0.3 to 0 eV": 1.03, "0 to 0.3 eV": 0.8, "0 to 1.5 eV": 1.19}, "shares_at_the_fermi_level_percent": {"Ti 3d": 65, "V 3d": 11, "Co 3d": 3, "the rest": 20}, "states_at_the_fermi_level_per_eV_per_atom_of_its_element": {"Ti 3d": 0.71, "V 3d": 0.5, "Co 3d": 0.28}}, "ground_state": {"method": "r²SCAN", "program": "our DFT code", "energy_above_hull_meV_per_atom": 41, "magnetic_order": "antiferromagnetic"}, "notes_on_the_results": {"notes": ["Within 1.5 eV of the Fermi level the density of states, per eV and atom and averaged over about 0.1 eV, is highest (1.71) at +0.85 eV. Within 1.5 eV of the Fermi level it is lowest (0.74) at +0.10 eV."]}, "run_times": {"this_property": ["Our DFT code, r²SCAN single point with density of states (22 atoms, 256 k-points, 1,575-point k-mesh for the density of states, spin-polarised): 4.3 min on 16 vCPUs (AMD EPYC)."]}}